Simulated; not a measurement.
{"fragment": "C2H2", "formula": "C2H2", "face": "Mo₃Si(110)", "about": "Part of a network of reactions for the thermal atomic layer deposition of Mo3Si on itself. The slab was cut from the crystal at rev-vdW-DF2's lattice (a = 4.891 Å), and is 6.7 Å thick, with its lowest 44% of atoms held and Si outermost. In rev-vdW-DF2 it had the lowest surface energy of 15 endings of 5 low-index faces that aren't polar, each in its smallest cell, at chemical potentials midway between those of the film's equilibria with its two neighbouring solids. In rev-vdW-DF2's tests of this slab with Cl, CO and an adatom, a finer k-mesh than the energies' moved an energy of adsorption by up to 0.008 eV (0.5%), a wider cell (where the site was the same) by 0.005 eV (0.3%), and more held layers by 0.05 eV (3.1%), where the percentages are of those energies' mean size.", "method": "Plane-wave PAW DFT. rev-vdW-DF2 made the structures and vibrations, from starts that learned potentials proposed, and r²SCAN+rVV10, optB88-vdW and RPBE are single points on those structures. optB88-vdW is close kin to rev-vdW-DF2, so their agreement shows little, and RPBE has no dispersion, so it binds large fragments too weakly. A star marks what is adsorbed. Each fragment is alone in its cell on a clean face, where a film that grows is crowded and rough. Energies are electronic, with no zero-point energy unless they say so. The slab is Mo48Si24, with its lowest 32 atoms held, in a cell of 1.35 nm² by 22.5 Å, with a dipole correction. Its k-mesh is 2×2 shifted for structures and 3×3 shifted for energies, which are extrapolated from a Gaussian smearing of 0.2 eV. Each energy had a search for lower electronic states. rev-vdW-DF2's also tested for a magnet, and the other methods have spin only where it found one. Free molecules and solids were relaxed in rev-vdW-DF2 too, in cells and meshes of their own, and each method has one cutoff for them and the slab. Atoms count as bonded within 1.22 times the sum of their covalent radii plus 0.1 Å, and hollows of different stacking aren't told apart. Wavenumbers are with the slab held still, so by the reduced mass the stretch of a bond to one of its atoms is too low, by up to about half where that atom is much the lighter.", "search": "The learned potential PET-MAD relaxed 40 starts, which were made by docking it at random sites. It then tried 16 changes to the lowest. Another learned potential relaxed 96 more starts. DFT relaxed 2 of the proposed structures.", "known_errors": ["Against 9 binding energies of H, O and small molecules on Ru, Rh and Ir, derived from measurements, the mean absolute error was 0.33 eV (29% of the mean size) in rev-vdW-DF2, 0.49 (43%) in r²SCAN+rVV10, 0.33 (29%) in optB88-vdW and 0.29 (25%) in RPBE. In rev-vdW-DF2, all of them were too strong. RPBE's error is mostly that of NH₃ and two alkanes, which it binds too weakly or not at all. In rev-vdW-DF2, 7 differences between them of over 0.2 eV (0.61 on average) were 25% off, and 100% had the right sign. So rev-vdW-DF2 missed our pass mark (0.2 eV and 25%, with differences under 50% off and 85% right in sign). Trends between faces are barely tested. No measured case had a halogen, a precursor or a large ligand, or was on Mo or a compound.", "A random 75 early fragments were searched again, about three times as hard and from another seed. In rev-vdW-DF2 that found a state over 0.1 eV lower (3% of a mean formation energy) in 6 of them, by at most 0.8 eV. The larger ones among them had had about 50 to 65 starts on PET-MAD, where later ones have 112."], "adsorption_energy_eV": {"reaction": "C2H2(g) → C2H2*", "rev-vdW-DF2": -2.3, "r²SCAN+rVV10": -2.41, "optB88-vdW": -2.2, "RPBE": -1.65, "range": "0.76 eV, 36% of their mean size (0.21 eV without RPBE)", "signs": "agree"}, "formation_energy_eV": {"reaction": "2 CH4(g) → C2H2* + 3 H2(g)", "rev-vdW-DF2": 2.21, "r²SCAN+rVV10": 2.5, "optB88-vdW": 2.23, "RPBE": 2.89, "range": "0.68 eV, 28% of their mean size (0.29 eV without RPBE)", "signs": "agree"}, "desorption": {"about": "Whole, by detailed balance with an ideal gas, assuming that every collision sticks with no barrier, on 15 sites a nm². It may react sooner. The adsorbate's atoms vibrate harmonically on a rigid slab, with imaginary modes and those under 50 cm⁻¹ raised to that, which understates the entropy of what is loosely bound.", "°C": [200, 300, 400], "rev-vdW-DF2_zero_point_change_on_adsorbing_eV": 0.08, "free_energy_of_adsorption_at_10_Pa_eV": {"rev-vdW-DF2": [-1.05, -0.79, -0.53], "r²SCAN+rVV10": [-1.16, -0.9, -0.64], "optB88-vdW": [-0.95, -0.69, -0.43], "RPBE": [-0.39, -0.13, 0.12]}, "log10_rate_constant_per_s": {"rev-vdW-DF2": [-6.9, -2.8, 0.1], "r²SCAN+rVV10": [-8.1, -3.8, -0.7], "optB88-vdW": [-5.9, -1.9, 0.9], "RPBE": [0.0, 3.0, 5.0], "range": [8.1, 6.8, 5.7], "range_without_RPBE": [2.2, 1.9, 1.6]}}, "in_rev-vdW-DF2": {"bonded": "C to 1 Mo and 1 Si; C to 2 Mo", "bonds_to_the_slab_Å": {"C1–Si(s)": [1.87], "C1–Mo(s)": [2.26], "C3–Mo(s)": [2.14, 2.51]}, "own_bonds_Å": {"C1–H2": 1.1, "C1–C3": 1.43, "C3–H4": 1.1}, "bader_charge_e": -1.3, "bader_charges_e": {"C1": -0.9, "H2": 0.05, "C3": -0.49, "H4": 0.04}, "work_function_eV": {"clean": 4.7, "with_it": 4.54}, "d_band_centre_of_the_bonded_atoms_when_clean_eV": -0.28, "largest_move_of_a_slab_atom_Å": 0.21, "wavenumbers_cm-1": "222 251 341 472 584 701 835 1002 1154 1188 2927 3017", "poses_and_their_eV_above_it_on_the_structures_mesh": [["C to 1 Mo and 1 Si; C to 2 Mo", 0.0], ["C to 2 Mo and 1 Si (×2)", 0.04]], "structure_Å": "C1 0.00 0.00 1.33; H2 0.62 0.21 2.21; C3 -0.87 -1.13 1.23; H4 -0.89 -1.81 2.11; Mo(s) 0.97 -0.94 -0.48; Si(s) -0.54 1.24 0.04; Mo(s) -2.08 -1.20 -0.53"}, "run_times": ["a search for a fragment's poses with the learned potential PET-MAD (76 atoms): 136 s on 16 vCPUs (AMD EPYC).", "relaxations with a learned potential, and not DFT (76 atoms): 11 s on one shared H100.", "rev-vdW-DF2 relaxation of a slab, 3 runs (72 to 76 atoms): 31 to 194 s each on 16 vCPUs (AMD EPYC, Intel Xeon).", "rev-vdW-DF2 single point on a slab, with a search for lower electronic states, 4 runs (72 to 76 atoms): 19 to 395 s each on 16 vCPUs (AMD EPYC, Intel Xeon).", "r²SCAN+rVV10 single point on a slab, with a search for lower electronic states, 2 runs (72 to 76 atoms): 95 to 422 s each on 16 vCPUs (AMD EPYC, Intel Xeon).", "optB88-vdW single point on a slab, with a search for lower electronic states, 2 runs (72 to 76 atoms): 30 to 135 s each on 16 vCPUs (AMD EPYC, Intel Xeon).", "RPBE single point on a slab, with a search for lower electronic states, 2 runs (72 to 76 atoms): 39 to 64 s each on 16 vCPUs (AMD EPYC).", "rev-vdW-DF2 force constants of an adsorbate by finite differences in the DFT code (76 atoms): 421 s on 16 vCPUs (Intel Xeon)."]}